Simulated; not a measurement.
{"formula": "MgMn3TiO8", "space_group": "P1", "property": "altermagnetism and spin splitting", "method": {"name": "r²SCAN+U (U = 1.7 eV on Mn and 1.4 eV on Ti)", "program": "dft", "known_error": "Its classing of a given order agreed with a second analysis for all 137 antiferromagnets in our tests, so it is as sure as the calculated order and structure."}, "notes": ["These values belong to the calculated collinear order, which may well not be the real one, and another order would have others.", "The remaining notes are on the crystal's structure and ground state.", "In our tests on oxides, the gap in r²SCAN with a U missed measured ones by 0.5 eV on average, and was about as often too wide as too narrow.", "r²SCAN+U can choose the wrong magnetic order, or give one to a crystal that really has none."], "caution": "The crystal's structure or ground state is in some doubt; see the notes after the results.", "values": {"is_altermagnet": false, "largest_spin_moment_within_a_sphere_μB": 3.3}, "structure": {"cell": {"a": 5.758, "b": 5.851, "c": 5.871, "alpha": 118.32, "beta": 117.52, "gamma": 91.08}, "sites": [["Mg", "1a", 0, 0, 0], ["Mn", "1a", 0.1272, 0.3757, 0.7494], ["Mn", "1a", 0.6166, 0.3754, 0.7515], ["Mn", "1a", 0.6226, 0.8773, 0.2435], ["Ti", "1a", 0.625, 0.3986, 0.2566], ["O", "1a", 0.3826, 0.5861, 0.7538], ["O", "1a", 0.3992, 0.1807, 0.7976], ["O", "1a", 0.4117, 0.1517, 0.2959], ["O", "1a", 0.4161, 0.6332, 0.2538], ["O", "1a", 0.8235, 0.5971, 0.1832], ["O", "1a", 0.8411, 0.1279, 0.2484], ["O", "1a", 0.8594, 0.5894, 0.7159], ["O", "1a", 0.8688, 0.1557, 0.744]], "relaxed_in": "r²SCAN+U (U = 1.7 eV on Mn and 1.4 eV on Ti)", "starting_structure": "a calculated one from the Materials Project"}, "ground_state": {"method": "r²SCAN+U", "program": "dft", "energy_above_hull_meV_per_atom": 94, "magnetic_order": "antiferromagnetic", "kind_of_order_is_decided_in_this_method": false}, "notes_on_the_results": {"notes": ["In the calculated order, spins are opposed in all of the Mn1–Mn2 pairs at 2.81 Å and in all at 2.95 Å. An element's sites are numbered as they come in the structure. The real crystal's pattern can be another.", "It isn't an altermagnet, since a translation takes one spin's atoms to the other's, which makes the two spins' bands the same at every k-point. None of the orders that were searched is one.", "The remaining notes are on the crystal's structure and ground state.", "The magnetic order is undecided, since the lowest states are too close to rank with confidence.", "The gap depends on the order: in r²SCAN+U and on the same k-points, another state, with a net moment of 3.0 μB per formula unit, has a gap that is 0.25 eV narrower."]}}